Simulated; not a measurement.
{"material": "amorphous Si oxynitride with 50% N", "nominal_atomic_percent": {"N": 30.77, "O": 30.77, "Si": 38.46}, "how_its_cells_were_made": "The learned potential PET-MAD-S 1.6 cooled 6 melts of about 104 atoms (starting temperature 3800 to 4400 K) at 83 to 98 K/ps, with its pressure corrected to DFT's, to 45% of their starting temperature, and then to 300 K in a few ps. VASP, in r²SCAN+rVV10 without spin, then relaxed each glass's atoms and volume at 0 K. Springs kept the hot anions from pairing. So fast a quench leaves more disorder than a real glass has, and the composition may really crystallise or unmix.", "cell": "Number 1 of 6. One cell's values scatter about the glass's.", "atoms_in_the_cell": {"N": 32, "O": 32, "Si": 40}, "structure": {"method": "A learned potential's quench, last relaxed in r²SCAN+rVV10 by our DFT code.", "cubic_cell_side_angstrom": 11.191, "positions_angstrom": {"N": [[0.87, 9.66, 9.09], [2.82, 4.44, 0.87], [3.97, 8.71, 3.14], [5.94, 7.72, 10.06], [4.88, 9.53, 0.72], [6.7, 6.93, 7.76], [6.94, 9.81, 8.16], [6.67, 5.51, 0.74], [1.8, 4.29, 3.32], [6.34, 7.46, 2.66], [2.53, 2.89, 9.83], [1.62, 6.8, 7.63], [4.64, 4.91, 10.03], [0.33, 4.02, 8.63], [0.02, 3.57, 0.03], [6.64, 2.82, 0.71], [4.21, 6.86, 0.38], [10.73, 6.15, 9.56], [8.61, 7.94, 9.51], [7.87, 1.32, 7.83], [6.79, 5.63, 5.68], [10.55, 8.43, 2.26], [10.95, 8.76, 5.03], [6.58, 4.36, 3.14], [2.37, 7.29, 4.87], [4.25, 5.8, 2.96], [6.32, 8.43, 5.51], [1.77, 6.95, 2.33], [7.78, 3.01, 5.46], [4.3, 2.92, 2.77], [6.65, 1.44, 3.19], [4.35, 0.23, 4.1]], "O": [[6.63, 11.05, 5.53], [2.08, 1.69, 3.93], [4.21, 3.64, 7.76], [10.92, 5.29, 1.87], [1.76, 2.18, 1.42], [9.17, 6.04, 7.41], [2.07, 5.84, 9.98], [10.9, 6.33, 4.11], [8.83, 3.87, 1.61], [7.08, 0.45, 10.31], [9.42, 10.87, 9.27], [1.48, 8.9, 0.43], [3.3, 8.7, 9.74], [8.61, 7.84, 4.04], [10.86, 2.76, 2.76], [1.82, 9.19, 6.66], [10.77, 10.73, 7.02], [2.79, 11.0, 10.66], [4.29, 6.75, 6.56], [1.91, 9.97, 4.18], [2.92, 10.91, 1.99], [2.57, 4.81, 6.13], [4.01, 2.63, 5.42], [1.98, 2.43, 7.16], [0.43, 1.22, 8.93], [8.76, 4.29, 10.31], [10.58, 8.21, 7.58], [5.3, 2.24, 9.59], [7.43, 4.1, 7.9], [6.48, 9.8, 3.21], [8.61, 9.52, 6.11], [4.87, 0.99, 0.6]], "Si": [[10.15, 9.39, 6.36], [3.87, 10.96, 0.69], [4.54, 8.32, 10.74], [1.07, 8.43, 7.88], [7.04, 4.25, 4.75], [5.64, 6.15, 10.72], [7.83, 0.06, 8.88], [3.29, 10.27, 3.43], [3.73, 1.85, 4.02], [7.68, 2.69, 7.07], [7.03, 9.78, 6.44], [10.39, 4.45, 9.96], [3.31, 5.57, 10.94], [10.42, 3.79, 1.57], [7.08, 8.29, 3.97], [1.29, 2.57, 8.62], [10.22, 7.82, 3.77], [0.79, 8.13, 1.63], [3.17, 3.36, 6.57], [10.91, 10.97, 8.64], [0.76, 5.68, 3.03], [2.05, 9.62, 10.28], [5.39, 8.83, 2.21], [9.63, 7.06, 8.64], [1.78, 3.24, 0.18], [6.07, 2.75, 2.42], [7.12, 8.18, 8.9], [2.72, 6.41, 6.31], [7.62, 5.59, 7.25], [5.86, 6.98, 6.3], [1.28, 2.66, 2.92], [7.73, 4.13, 0.45], [1.47, 8.76, 5.13], [6.07, 1.6, 10.86], [4.2, 3.4, 9.36], [5.96, 5.8, 2.36], [6.09, 0.19, 4.04], [3.2, 7.18, 3.31], [3.36, 4.36, 2.51], [0.99, 5.65, 8.79]]}}, "density": {"method": "The volume that VASP's r²SCAN+rVV10 gave after the learned potential's quench.", "known_error": "It was 4% from the measured density (root mean square) in 45 oxide glasses and dense films.", "g_per_cm3": 2.47}, "thermal_conductivity": {"method": "Calculated by the harmonic theory of Allen and Feldman, in r²SCAN+rVV10 without spin, by our plane-wave PAW DFT code. That relaxed the cell's atoms again at its volume, to 0.003 eV/Å, and found its force constants by perturbation theory, at 500 eV and Γ. They were interpolated to 4×4×4 wavevectors, with the long-ranged forces of the Born charges. A mode's diffusivity sums its couplings to the others by the heat flux, and we gave that sum's delta function a Gaussian's standard deviation of 1.6 meV, which is four spacings of the lower half of the modes. The modes have Bose–Einstein statistics, and the structure is frozen at every temperature. Anharmonicity, the long free paths of sound waves, any electrons' heat and a film's interfaces are left out.", "known_error": "It usually reads low, and it failed its check on films. For about 55 bulk oxide glasses at room temperature, it gave a median 0.8 of the measured value, and 0.65 to 1.1 for eight in ten. About a quarter of those were measured as diffusivities, which we multiplied by our own heat capacities. For 19 oxide and nitride films the median was 0.8 too, but that range was 0.5 to 1.6, and it predicted the changes between one laboratory's films no better than assuming none. In–Zn and In–Ga–Zn oxides read 0.45 to 0.75, and no oxide of Hf or Zr could be checked. Other temperatures are nearly unchecked, and the cold values can be much lower still, as Si₃N₄'s was at 100 K.", "at_300_k_w_per_m_k": 0.965, "along_x_y_and_z_at_300_k_w_per_m_k": [0.985, 0.956, 0.954], "by_temperature_w_per_m_k": {"100 K": 0.405, "150 K": 0.612, "200 K": 0.764, "250 K": 0.878, "300 K": 0.965, "400 K": 1.08, "500 K": 1.16, "600 K": 1.21}}, "dielectric_response": {"method": "Perturbation theory in r²SCAN+rVV10 by our DFT code, on a shifted 2×2×2 mesh, with the ions' part from the harmonic modes at Γ. One soft mode can dominate that part in a cell.", "known_error": "These weren't themselves checked against measurements. In 356 oxide cells both constants were a median 2% above those of a method in VASP, whose static constant erred by about 25% against measured oxides. That one was 1.6 to 1.8 times too high for five of nine films with much La or Zr, and only 0.4 to 0.6 of the four highest measured constants, those of Nb₂O₅, SrTa₂O₆, LaLuO₃ and a bismuth borate.", "electronic_dielectric_constant": 2.87, "static_dielectric_constant": 5.24, "mean_born_charges_e": {"N": -2.09, "O": -1.8, "Si": 3.11}}, "run_times": ["r²SCAN+rVV10 relaxation, perturbation theory with a field and Allen–Feldman sums in our DFT code (104 atoms): 425 s on 16 vCPUs (AMD EPYC)."]}